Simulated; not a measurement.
{"formula": "CaFeTi(PO4)3", "space_group": "R3c", "property": "refractive index and optical absorption", "method": {"name": "r²SCAN+U by independent particles, moved to HSE06's gap, without excitons, local fields, phonons or spin–orbit coupling", "program": "dft", "known_error": "We have no test on magnets, and in our tests on 54 other crystals with direct gaps over 1.2 eV, it missed the refractive index measured below the gap by 3% on average."}, "notes": ["In a magnet one shift for all transitions is crude, and those within an ion's own shell, which colour many such crystals, are missing.", "The onsets share the error of HSE06's gap. In our tests on 44 magnetic insulators of 3d metals, HSE06 missed the measured gap, mostly an edge of absorption, by 0.7 eV on average, and was usually too wide.", "The remaining notes are on the crystal's structure and ground state.", "In our tests on oxides, the gap in r²SCAN with a U missed measured ones by 0.5 eV on average, and was about as often too wide as too narrow.", "r²SCAN+U can choose the wrong magnetic order, or give one to a crystal that really has none."], "values": {"refractive_index_at_long_wavelengths": 1.77, "electronic_permittivity": 3.14, "refractive_index_at_589_nm": 1.81, "refractive_index_at_589_nm_by_polarisation": {"across c": 1.81, "along c": 1.83}, "birefringence_at_long_wavelengths": 0.019, "birefringence_at_589_nm": 0.016, "abbe_number": 24, "onset_of_direct_absorption_at_1_per_μm_eV": 4.25, "onset_above_band_gap_eV": 0.23, "onset_of_direct_absorption_at_10_per_μm_eV": 4.36, "direct_absorption_at_589_nm_per_μm": 0, "efficiency_of_an_ideal_solar_cell_0.5_μm_thick_by_direct_absorption_percent": 0.0}, "structure": {"cell": {"a": 8.578, "c": 21.729}, "sites": [["Ca", "6a", 0, 0, 0], ["Fe", "6a", 0, 0, 0.145], ["Ti", "6a", 0, 0, 0.3508], ["P", "18b", 0.043, 0.375, 0.4137], ["O", "18b", 0.0099, 0.1995, 0.6891], ["O", "18b", 0.0288, 0.1879, 0.4143], ["O", "18b", 0.1524, 0.4721, 0.4722], ["O", "18b", 0.1631, 0.4791, 0.7487]], "relaxed_in": "r²SCAN+U (U = 2.5 eV on Fe and 1.4 eV on Ti)", "starting_structure": "a calculated one from the Materials Project"}, "ground_state": {"method": "r²SCAN+U", "program": "dft", "energy_above_hull_meV_per_atom": 0, "magnetic_order": "antiferromagnetic"}, "notes_on_the_results": {"notes": ["Every transition is moved up by 1.15 eV, which makes the least direct gap 4.02 eV, as in HSE06. That is also its band gap.", "The transition across r²SCAN+U's least direct gap, at Γ, is forbidden or nearly so: its Kane energy 2|p|²/m is under 0.01 eV. The first transition at that point whose mean Kane energy is 1 eV or more lies 2.41 eV higher.", "The polarisations' onsets lie close together: their spread, from where one reaches 1 per μm to where all do, is 0.07 eV.", "Up to 11 eV, the mean ε₂, smoothed, has peaks of 3.0 at 5.2 eV, 1.6 at 6.6 eV and 1.5 at 8.8 eV."]}, "run_times": {"this_property": ["HSE06 single point with band energies (36 atoms, 16 k-points, bands at 2 k-points, spin-polarised): 2.2 min on 16 vCPUs (AMD EPYC).", "r²SCAN+U single point with independent-particle optics, 2 runs (36 atoms, 108 k-points, spin-polarised): 1.8 min (1 k-point for the optics, 85 empty bands) and 61 min (132 empty bands) on 16 vCPUs (AMD EPYC).", "Together these used 17 vCPU-hours."]}}